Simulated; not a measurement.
{"formula": "NdGaO3", "space_group": "Pnma", "property": "sound speeds, the Debye temperature, and rough estimates of the thermal conductivity", "method": {"name": "Christoffel's equation for sound, starting from the crystal as relaxed in revPBE", "program": "dft", "run_in": "revPBE", "by_quantity": ["Debye temperature, longitudinal speed of sound, transverse speed of sound: revPBE, from the elastic constants"], "in_general": "The elastic constants, from strained cells in the ground state's own method, give the speeds and the Debye temperature. Cahill's model gives the conductivity of a glass, and Slack's formula a rough one for the crystal, with no scattering calculated and the anharmonicity guessed from Poisson's ratio. In our test on 51 measured crystals, with r²SCAN's elastic constants, Slack's was typically off by a factor of 2.6, either way. The ground state's own program gives the stresses. Our own scripts fit the elastic constants to them, and apply the published formulas.", "caveats": ["Our PAW files hold the 4f electrons of Nd in the core, as those of a trivalent ion, so its 4f moments and levels are left out unless a method treats that shell by name."]}, "values": {"longitudinal_sound_speed_of_a_polycrystal_in_km/s": 5.92, "shear_sound_speed_of_a_polycrystal_in_km/s": 3.2, "Debye_mean_of_the_sound_speeds_in_km/s": 3.55, "highest_sound_speed_in_any_direction_in_km/s": 6.19, "lowest_sound_speed_in_any_direction_in_km/s": 2.78, "acoustic_impedance_of_a_polycrystal_in_MRayl": 42.1, "Debye_temperature_from_the_elastic_constants_in_K": 459, "least_lattice_thermal_conductivity_at_300_K_by_Cahill's_model_in_W/(m_K)": 1.1, "lattice_thermal_conductivity_at_300_K_by_Slack's_formula_in_W/(m_K)": 5.5}, "structure": {"cell": {"a": 5.665, "b": 7.854, "c": 5.499}, "sites": [["Nd", "4c", 0.0539, 0.25, 0.4863], ["Ga", "4a", 0, 0, 0], ["O", "4c", 0.4761, 0.25, 0.5886], ["O", "8d", 0.2055, 0.5472, 0.7076]], "relaxed_in": "revPBE", "starting_structure": "a measured one from the Crystallography Open Database"}, "notes_on_the_results": {"notes": ["Sound, from the elastic constants by the DFT code's revPBE: in a polycrystal 5.92 km/s lengthwise and 3.20 in shear, from a bulk modulus of 152 GPa, a shear modulus of 72.7 GPa and a density of 7.11 g/cm³. Its acoustic impedance is 42.1 MRayl.", "The three waves' speeds in km/s are 5.37, 3.78 and 2.96 along a; 5.74, 3.78 and 3.46 along b; 6.13, 3.46 and 2.96 along c. Over all directions they range from 2.78 to 6.19.", "Debye temperature: 459 K, from a mean speed of 3.55 km/s, which is over the single crystal's directions and weights the slowest waves most.", "Cahill's model gives 1.10 W/(m K) at 300 K for the conductivity that its lattice would have as a glass, which is roughly the least that it could have.", "Slack's formula gives 5.5 W/(m K) at 300 K, for 20 atoms in the primitive cell and a Grüneisen parameter of 1.73, which is only guessed from Poisson's ratio, 0.29. No scattering of phonons was calculated."]}, "run_times": {"this_calculation": ["revPBE relaxation in a fixed cell for the elastic constants, 6 runs (20 atoms, 72 k-points, 5 steps): 13 to 39 s each on 16 vCPUs, summing to 2.1 min.", "revPBE relaxation in a fixed cell for the elastic constants (20 atoms, 72 k-points, 2 steps): 24 s on 4 vCPUs (Intel Xeon).", "Together these used 35 vCPU-minutes."]}}